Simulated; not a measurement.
{"formula": "YbRu", "space_group": "Pm-3m", "property": "orbital make-up of the electronic states", "method": {"name": "r²SCAN, with Löwdin's projections of the states", "program": "our DFT code", "known_error": "In our tests on 61 crystals, our DFT code and VASP agreed within 0.05 eV on a centre and 1 point on a share nine times in ten, but another choice of orbitals often changes a share by 10 to 60% of itself, and typically moves a centre by 0.1 eV, or by 0.3 for an early metal's d and 0.7 for a metal's p."}, "notes": ["Our DFT code projects the states on free atoms' orbitals, made orthogonal by Löwdin's method, and our own script averages over energy, so counts and shares are approximate.", "A shell's centre is the mean energy of the middle 80% of its filled states, over all its element's atoms, and its marks are the means around their 10% and 90% points. Its count includes its share of the bonds, so a formally empty shell has one too.", "Energies are from the Fermi level, and states are counted down to −12 eV, or −17 for Yb 5d. A shell may have gaps between its marks, so its centre is a mean and needn't be a level. Weight in a distant band can pull a mark far out, and the centre too.", "Densities of states are of both spins, and are converged to about 5%, except beside narrow peaks and in dips. Those at the Fermi level are averaged over about 0.1 eV, so beside a steep edge they take in its tail.", "The rest of the states lies in shells that aren't named, such as most elements' outer s, or in no orbital, as between the atoms. Most metals' empty p shells aren't projected on, so their neighbours' counts and shares take in part of that weight.", "The d shell of Yb is wide enough to take in part of the neighbours' states, so its weight in the filled states and at the Fermi level can be too high.", "These states are calculated without spin–orbit coupling, which would split Yb 4f.", "The remaining notes are on the crystal's structure and ground state.", "r²SCAN binds trivalent Yb too weakly, by about 0.6 eV for each Yb atom beyond its usual error, and divalent YbCl₂ by 0.4, in our tests against measurement. It also puts Yb's filled 4f levels too high, which narrows the gap of a compound of divalent Yb or closes it.", "r²SCAN can give a metal moments that are too large, or that the real one lacks, and can choose the wrong order."], "values": {"filled_shells": {"Yb 5d": {"electrons_per_atom": 2.0, "centre_eV": -2.05, "lower_mark_eV": -3.4, "upper_mark_eV": -0.5}, "Yb 4f": {"electrons_per_atom": 13.3, "centre_eV": -1.44, "lower_mark_eV": -2.2, "upper_mark_eV": -0.7}, "Ru 4d": {"electrons_per_atom": 7.5, "centre_eV": -1.58, "lower_mark_eV": -2.9, "upper_mark_eV": -0.5}}, "states_at_the_fermi_level_per_eV_per_atom": 1.53, "mean_states_per_eV_per_atom_in_ranges_from_the_fermi_level": {"−1.5 to 0 eV": 3.42, "−0.3 to 0 eV": 0.96, "0 to 0.3 eV": 1.93, "0 to 1.5 eV": 0.66}, "shares_at_the_fermi_level_percent": {"Yb 4f": 50, "Ru 4d": 31, "Yb 5d": 13, "the rest": 6}, "states_at_the_fermi_level_per_eV_per_atom_of_its_element": {"Yb 5d": 0.4, "Yb 4f": 1.53, "Ru 4d": 0.94}}, "structure": {"cell": {"a": 3.331}, "sites": [["Yb", "1a", 0, 0, 0], ["Ru", "1b", 0.5, 0.5, 0.5]], "relaxed_in": "r²SCAN", "starting_structure": "a calculated one from the Materials Project"}, "ground_state": {"method": "r²SCAN", "program": "our DFT code", "energy_above_hull_meV_per_atom": 140, "magnetic_order": "antiferromagnetic"}, "notes_on_the_results": {"notes": ["Within 1.5 eV of the Fermi level the density of states, per eV and atom and averaged over about 0.1 eV, is highest (9.66) at the lower end of that range. Within 1.5 eV of the Fermi level it is lowest (0.19) at +1.05 eV."]}, "run_times": {"this_property": ["Our DFT code, r²SCAN single point with density of states (4 atoms, 9×9×9 k-mesh, 17×17×17 k-mesh for the density of states, spin-polarised): 85 s on 4 vCPUs (AMD EPYC)."]}}